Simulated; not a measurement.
{"formula": "TeSe3O", "space_group": "P1", "property": "Pockels effect", "method": {"name": "r²SCAN perturbation theory for χ⁽²⁾, the Raman tensors and the Born charges, and r²SCAN+rVV10 finite displacements for the vibrations at Γ, in a clamped cell at 0 K and at low optical frequency", "program": "The DFT code, with our own scripts for combining those by Veithen, Gonze and Ghosez's formula", "known_error": "In our tests on three crystals whose gaps in r²SCAN are under 1.5 eV, CdSe's r was 0.9 times the measured one, GaAs's 1.4 times, and CuCl's had the wrong sign."}, "notes": ["r is in Voigt's notation, with x along a and y in the plane of a and b. Symmetry gives the entries that aren't listed, and all change sign in the inverted crystal.", "Each largest value is over all polarisations of the light and directions of the field. The field's sense, which isn't given, is the one that makes r positive, and its parts' signs follow that.", "A field E changes the refractive index n by −n³rE/2.", "The electrons' and the ions' parts are given for the six largest entries only.", "The values leave out spin–orbit coupling.", "The remaining notes are on the crystal's structure and ground state.", "The gap in r²SCAN+rVV10 is typically 20 to 30% too narrow, by our tests.", "With spin–orbit coupling a gap in r²SCAN+rVV10 is usually too narrow, so it needn't be nearer the real one than the gap without."], "structure": {"cell": {"a": 4.292, "b": 6.213, "c": 9.954, "alpha": 101.27, "beta": 98.02, "gamma": 95.71}, "sites": [["Te", "1a", 0, 0, 0], ["Te", "1a", 0.3267, 0.5529, 0.8576], ["Se", "1a", 0.1193, 0.5622, 0.3597], ["Se", "1a", 0.2708, 0.9002, 0.7171], ["Se", "1a", 0.2645, 0.2219, 0.4055], ["Se", "1a", 0.4219, 0.3339, 0.0748], ["Se", "1a", 0.8498, 0.7148, 0.5411], ["Se", "1a", 0.8767, 0.9728, 0.251], ["O", "1a", 0.3326, 0.8015, 0.0154], ["O", "1a", 0.7718, 0.6078, 0.887]], "relaxed_in": "r²SCAN+rVV10", "starting_structure": "a calculated one from the Alexandria database"}, "values": {"largest_r_pm_per_V": 19.1, "largest_n3r_pm_per_V": 583, "largest_n3r_over_the_permittivity_along_the_field_pm_per_V": 24.0, "of_the_largest_r": {"light_polarised": "at θ = 36° from z and φ = 93° from x", "field": "at θ = 77° from z and φ = 92° from x", "electrons_part_pm_per_V": 1.33, "ions_part_pm_per_V": 17.8, "clamped_permittivity_along_the_field": 30.7, "vibrations_that_give_most": [{"frequency_cm-1": 49, "part_pm_per_V": 7.15, "kinetic_energy": "59% on Se and 38% on Te"}, {"frequency_cm-1": 65, "part_pm_per_V": 2.59, "kinetic_energy": "88% on Se and 11% on Te"}, {"frequency_cm-1": 89, "part_pm_per_V": 2.54, "kinetic_energy": "79% on Se and 18% on Te"}]}, "of_the_largest_n3r": {"light_polarised": "at θ = 31° from z and φ = 107° from x", "field": "at θ = 77° from z and φ = 93° from x", "refractive_index": 3.152, "r_pm_per_V": 18.6, "electrons_part_pm_per_V": 1.66, "ions_part_pm_per_V": 17.0, "vibrations_that_give_most": [{"frequency_cm-1": 49, "part_pm_per_V": 6.97, "kinetic_energy": "59% on Se and 38% on Te"}, {"frequency_cm-1": 89, "part_pm_per_V": 2.57, "kinetic_energy": "79% on Se and 18% on Te"}]}, "of_the_largest_n3r_over_the_permittivity": {"light_polarised": "at θ = 89° from z and φ = −9° from x", "field": "at θ = 83° from z and φ = −2° from x", "refractive_index": 2.666, "r_pm_per_V": 14.7, "electrons_part_pm_per_V": 7.41, "ions_part_pm_per_V": 7.26, "clamped_permittivity_along_the_field": 11.5, "vibrations_that_give_most": [{"frequency_cm-1": 81, "part_pm_per_V": 1.68, "kinetic_energy": "78% on Se and 18% on Te"}, {"frequency_cm-1": 128, "part_pm_per_V": 1.62, "kinetic_energy": "84% on Se and 15% on Te"}]}, "r_pm_per_V": {"r11": 15.2, "r32": 11.0, "r42": 10.2, "r22": 5.05, "r43": 4.59, "r62": 2.38, "r52": -2.23, "r23": -2.19, "r51": 1.72, "r13": -1.42, "r21": 1.33, "r33": 1.11, "r41": -1.0, "r12": 0.99, "r63": -0.49, "r53": -0.48, "r31": -0.36, "r61": 0.01}, "electrons_parts_pm_per_V": {"r11": 7.53, "r32": 1.79, "r42": -0.48, "r22": 0.06, "r43": 2.14, "r62": 0.14}, "ions_parts_pm_per_V": {"r11": 7.71, "r32": 9.17, "r42": 10.6, "r22": 4.99, "r43": 2.45, "r62": 2.24}, "refractive_indices_for_light_polarised": {"at θ = 77° from z and φ = 15° from x": 2.595, "at θ = 87° from z and φ = −76° from x": 2.99, "at θ = 13° from z and φ = −179° from x": 3.234}}, "ground_state": {"method": "r²SCAN+rVV10", "program": "dft", "energy_above_hull_meV_per_atom": 111, "magnetic_order": "none"}, "notes_on_the_results": {"notes": ["The electrons' response keeps r²SCAN's own gap, which is about 1.4 eV on its k-mesh, though a mesh can miss the band edges. The cell is clamped, as above its acoustic resonances, so the part that a piezoelectric strain adds is left out."]}, "run_times": {"this_property": ["r²SCAN DFPT Raman tensors and χ⁽²⁾ with their ground state (10 atoms, 72 k-points, 252-point k-mesh for the density and further k-points of its own for the field's response): 11 min on 16 vCPUs (AMD EPYC).", "r²SCAN+rVV10 finite-difference Γ-point phonons with their ground state (10 atoms, 80 k-points): 3.4 min on 16 vCPUs (AMD EPYC).", "r²SCAN DFPT permittivity and Born charges with their ground state (10 atoms, 80 k-points, further k-points of its own for the field's response): 6 s on one H100 GPU.", "Together these used 3.9 vCPU-hours and 6 s of an H100."]}}